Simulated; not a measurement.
{"formula": "La3BiO7", "space_group": "Cmcm", "property": "relaxed structure and formation energy", "method": {"name": "r²SCAN", "program": "dft", "known_error": "On oxides and halides in our tests, it missed measured formation enthalpies by 0.07 eV per atom and volumes by 1% on average. Its competing phases and elements may have used any of our builds. Put on one zero, their energies agreed within 0.13 meV per atom in nine of ten, but about one magnetic run in fifty ended in another state."}, "notes": ["A learned potential took the relaxation's first steps, and DFT finished it. No distortion of lower symmetry was looked for, except any that an order of spins or orbitals brings, so the crystal may be unstable against one.", "The values with spin–orbit coupling rest on a further run, with no atom moved. All the others leave it out. In our tests on four compounds of Pb, formation energies lay 0.12 eV per atom below measured enthalpies on average without the coupling, and 0.03 below with it.", "The hull is built from a list of measured and predicted phases of these elements, in the same method. Most of those were relaxed by a learned potential and then loosely by DFT, which in a few left the potential's cell as it was.", "Without spin–orbit coupling, which lowers free atoms of Tl, Pb, Bi and Po, the cohesive energy is too high.", "A label such as La1 counts that element's sites, in the structure's order.", "The formation energy is relative to double hcp La, rhombohedral Bi and O₂ molecules.", "The gap in r²SCAN is typically 20 to 30% too narrow, by our tests."], "structure": {"cell": {"a": 11.244, "b": 7.741, "c": 7.941}, "sites": [["La", "4a", 0, 0, 0], ["La", "8g", 0.229, 0.2903, 0.25], ["Bi", "4b", 0, 0.5, 0], ["O", "4c", 0, 0.4086, 0.25], ["O", "8g", 0.1312, 0.021, 0.25], ["O", "16h", 0.1284, 0.3075, 0.535]], "relaxed_in": "r²SCAN", "before_relaxation": {"source": "a guess, made by putting other elements into another crystal's structure, and relaxing or resizing it with learned potentials", "space_group": "Cmcm", "cell": {"a": 11.197, "b": 7.744, "c": 7.925}, "sites": [["La", "4a", 0, 0, 0], ["La", "8g", 0.2287, 0.2906, 0.25], ["Bi", "4b", 0, 0.5, 0], ["O", "4c", 0, 0.4108, 0.25], ["O", "8g", 0.1312, 0.0211, 0.25], ["O", "16h", 0.1283, 0.307, 0.5352]]}}, "values": {"formation_energy_eV_per_atom": -2.919, "energy_above_hull_meV_per_atom": 10, "cohesive_energy_eV_per_atom": 6.01, "band_gap_eV": 1.91, "gap_is_direct": false, "least_direct_gap_eV": 2.21, "density_g_per_cm3": 7.09, "volume_Å3_per_atom": 15.71, "magnetic_order": "none", "formation_energy_with_spin_orbit_eV_per_atom": -2.877, "band_gap_with_spin_orbit_eV": 1.94, "least_direct_gap_with_spin_orbit_eV": 2.22, "dimensions_of_bonding": 3, "is_polar": false, "nearest_neighbours_Å": {"Bi–O": 2.09, "La–O": 2.36}, "neighbours": {"La1": "8 O (4 at 2.48 and 4 at 2.80 Å) [LaO₈ cube]", "La2": "7 O at 2.36 to 2.73 Å [distorted LaO₇ pentagonal bipyramid]", "Bi": "6 O (4 at 2.09 and 2 at 2.11 Å) [BiO₆ octahedron, angles 83 to 97°]", "O1": "2 Bi at 2.11 Å (141° apart) and 2 La at 2.73 Å", "O2": "4 La (1 at 2.36, 1 at 2.38 and 2 at 2.48 Å)", "O3": "1 Bi at 2.09 Å and 3 La (1 at 2.46, 1 at 2.53 and 1 at 2.80 Å)"}, "shortest_distances_of_other_pairs_Å": {"La–Bi": 3.63, "La–La": 3.9, "Bi–Bi": 3.97}, "lowest_mixture_of_other_formulas": [{"formula": "La2O2(O2)", "space_group": "C2/m", "share_of_atoms": 0.409, "formation_energy_eV_per_atom": -3.141, "structure_is_by_analogy": true}, {"formula": "La3Bi5O12", "space_group": "I-43m", "share_of_atoms": 0.303, "formation_energy_eV_per_atom": -2.251, "structure_is_by_analogy": true}, {"formula": "La6BiO12", "space_group": "R-3", "share_of_atoms": 0.288, "formation_energy_eV_per_atom": -3.125, "structure_is_from": "Alexandria"}], "energy_above_that_mixture_meV_per_atom": -52}, "notes_on_the_results": {"notes": ["Through its 8 O, La1 shares edges with 10 La and 2 Bi. Through its 7 O, La2 shares edges with 6 La and 2 Bi, and corners with 3 La and 2 Bi. Through its 6 O, Bi shares edges with 6 La, and corners with 4 La and 2 Bi (Bi–O–Bi 141°).", "The crystal lies 10 meV per atom above another structure of this formula, one from Alexandria in space group Cmcm too but with its atoms arranged differently. That structure has a formation energy of −2.929 eV per atom and 16.0 Å³ per atom, and is listed with 22 atoms in its primitive cell. On its own mesh of k-points, that structure's gap is 1.8 eV in r²SCAN.", "The relaxed crystal is itself among the listed phases, one built by analogy with a form of La₃SbO₇.", "No moments survive from a start with parallel spins.", "The band gap is indirect, from the zone-boundary point k = (1, 0, 0) to Γ. The least direct gap lies at Γ. Here k is in the reciprocal axes of the conventional cell."]}, "run_times": {"relaxation_and_ground_state": ["The learned potential PET-MAD, first guess at the structure, which DFT may not use (22 atoms): 16 s on 4 vCPUs (AMD EPYC).", "r²SCAN single point, 2 runs (22 atoms): 7 s (16 k-points) and 26 s (36 k-points, spin-polarised) on 4 vCPUs (AMD EPYC).", "r²SCAN single point (22 atoms, 128 k-points): 10 s on 16 vCPUs (AMD EPYC).", "r²SCAN relaxation (22 atoms, 36 k-points, 5 steps): 8 s on 16 vCPUs (AMD EPYC).", "r²SCAN single point with band energies (22 atoms, 36 k-points, bands at 52 k-points): 11 s on 16 vCPUs (AMD EPYC).", "r²SCAN single point with band energies (22 atoms, 36 k-points, bands at 8 k-points): 11 s on 4 vCPUs (AMD EPYC).", "r²SCAN+SOC single point with band energies (22 atoms, 16 k-points, bands at 11 k-points): 13 s on 16 vCPUs (AMD EPYC).", "Together these used 15 vCPU-minutes."]}}